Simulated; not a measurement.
{"reaction": "RhCp(CO)(thf) → RhCp(CO) + THF", "what": "Loss of thf from carbonyl(cyclopentadienyl)(tetrahydrofuran)rhodium as a neutral molecule, in the gas", "ligands": {"Cp": "cyclopentadienyl", "CO": "carbonyl", "thf": "tetrahydrofuran"}, "about": "Each species is calculated as one uncharged molecule in vacuum, in its lowest form found, whatever its form in a real solid, liquid or vapour. Molecules are chosen to fill series, and some have never been made.", "series": ["Loss of thf from MCp(CO)(thf) as a neutral molecule, in the gas", "Loss of L from RhCp(CO)L as a neutral molecule, in the gas"], "method": {"program": "The DFT code, in Gaussian basis sets, with all electrons and scalar relativity (X2C).", "structures": "Shapes, conformers and spins were searched with the learned potential OrbMol-v2. The lowest few of each spin were then relaxed in PBE0-D3(BJ), which also gave the harmonic vibrations. That used x2c-TZVPPall on C and H, and the energies' basis on other atoms.", "energies": "Single points on those structures, each with a search for lower electronic states, in x2c-TZVPPall (quadruple zeta from K on) with added diffuse functions, and with no counterpoise correction. Open shells are unrestricted, and so is a singlet where that lowers it. Each species has the spin that is lowest in ωB97M-V, which is the main method. ωB97M(2) is a double hybrid. Its second-order term can fail badly for a partly filled d shell, above all in the first row.", "CCSD(T)": "On restricted Hartree–Fock orbitals, in x2c-TZVPPall, plus MP2's change on going to x2c-QZVPPall with added diffuse functions. Hf to Hg instead have cc-pwCVTZ-PP and cc-pwCVQZ-PP, with core potentials. The valence is correlated, with any shells just under it, and the rest is frozen. It isn't extrapolated to a complete basis.", "thermal_terms": "An ideal gas at 1 bar, of rigid rotors with PBE0-D3(BJ)'s unscaled harmonic vibrations. The entropy of modes under about 100 cm⁻¹ is damped by Grimme's formula. Only one conformer counts, so entropies and free energies of floppy molecules are rough. All the methods share these terms, and the spin–orbit shift.", "charges_and_bond_orders": "Intrinsic charges and spin populations come from the DFT code's own form of intrinsic atomic orbitals, and bond orders are Wiberg–Mayer indices in similar orbitals.", "spin_orbit_coupling": "Its shift is that of self-consistent two-component PBE0, in a triple-zeta basis with spin–orbit core potentials on heavy atoms. A light degenerate radical has its first-order lowering instead, and a free F, Cl or Br atom has its hydride's shift plus that lowering (an atom's from the DFT code's built-in PBE atom)."}, "check_against_measurements": "This reaction counts as unchecked, as the check had too few cases like it. On 25 measured binding enthalpies of neutral ligands (mostly CO on transition metals, and amines and ethers on group 13), ωB97M-V is off by a mean of 13 kJ/mol (12%), and misses the marks that were set beforehand.", "check_of_the_search": "Of 139 random reactions that were searched again, with 2.5 times the effort and other random starts, 0 of 263 species and 2 of 32 saddles came out over 4 kJ/mol lower. The largest fall in a barrier was 41 kJ/mol (13%). The reaction enthalpies moved by a mean of 0.1 kJ/mol (0.04%). That leaves out 1 whose repeat hadn't ended.", "doubts": ["Some of these results are doubtful; see the notes after them."], "products_less_reactants": {"enthalpy_at_298_K_kJ_per_mol": {"ωB97M-V": 92.9, "PBE0-D3(BJ)": 88.7, "r²SCAN-D4": 97.0, "ωB97M(2)": 107.3, "CCSD(T)": 104.0}, "agreement": "The 5 values agree on its sign. They span 19 kJ/mol, or 20% of ωB97M-V's.", "its_parts_kJ_per_mol": {"ωB97M-V electronic energy": 102.1, "spin–orbit shift": -0.6, "PBE0-D3(BJ) zero-point energy": -7.8, "heating to 298 K": -0.8}, "PBE0-D3(BJ)_entropy_at_298_K_J_per_mol_K": 167, "ωB97M-V_Gibbs_energy_at_1_bar_kJ_per_mol": {"298 K": 43, "500 K": 7, "700 K": -29}, "D3(BJ)_dispersion's_part_of_PBE0's_value_kJ_per_mol": 16.9}, "the_broken_bond_in_PBE0-D3(BJ)": {"ligand": "thf", "distances_Å": {"Rh–O": 2.154}, "bond_order": 0.24, "relaxed_force_constant_N_per_m": 108, "ligand's_intrinsic_charge_e": 0.15, "ligand's_Bader_charge_e": 0.08, "electronic_energy_to_part_the_unrelaxed_fragments_kJ_per_mol": 102, "their_relaxation_afterwards_kJ_per_mol": {"the rest": -2, "the ligand": -2}}, "ceilings_on_the_rate": {"method": "A rough ceiling, as no path was searched: the equilibrium constant, times the rate at which the two products would rejoin if every collision of hard spheres 5 Å across did so, and at most kT/h. A barrier to rejoining, a change of spin or the need to line up makes the real rate lower, perhaps by powers of ten. It's the forward rate alone, in the high-pressure limit, so a small molecule at a reactor's pressure can be far slower, and a surface far faster. The rates aren't checked against measurements, and an error of 10 kJ/mol changes one 8-fold at 300 °C. The methods share their entropies, whose error can be tenfold too, and isn't in the spread.", "200 °C": {"log10_of_the_rate_per_s": {"ωB97M-V": 8.4, "PBE0-D3(BJ)": 8.9, "r²SCAN-D4": 8.0, "ωB97M(2)": 6.9, "CCSD(T)": 7.2}, "spread_across_methods_in_powers_of_ten": 2.1, "in_ωB97M-V": {"set_by": "the products' parting", "ΔH_kJ_per_mol": 91, "log10_of_the_prefactor_of_exp(−ΔH/RT)_per_s": 18.5}}, "300 °C": {"log10_of_the_rate_per_s": {"ωB97M-V": 10.3, "PBE0-D3(BJ)": 10.7, "r²SCAN-D4": 9.9, "ωB97M(2)": 9.0, "CCSD(T)": 9.3}, "spread_across_methods_in_powers_of_ten": 1.7, "in_ωB97M-V": {"set_by": "the products' parting", "ΔH_kJ_per_mol": 89, "log10_of_the_prefactor_of_exp(−ΔH/RT)_per_s": 18.4}}, "400 °C": {"log10_of_the_rate_per_s": {"ωB97M-V": 11.5, "PBE0-D3(BJ)": 11.9, "r²SCAN-D4": 11.2, "ωB97M(2)": 10.4, "CCSD(T)": 10.7}, "spread_across_methods_in_powers_of_ten": 1.4, "in_ωB97M-V": {"set_by": "the products' parting", "ΔH_kJ_per_mol": 88, "log10_of_the_prefactor_of_exp(−ΔH/RT)_per_s": 18.4}}}, "species": [{"species": "RhCp(CO)(thf)", "name": "carbonyl(cyclopentadienyl)(tetrahydrofuran)rhodium", "formula": "C10H13O2Rh", "spin": "singlet", "spins_tried": ["singlet", "triplet"], "starts_relaxed": {"by the learned potential": 38, "by DFT, until clearly higher": 5}, "in_PBE0-D3(BJ)": {"bonds_to_the_centre": [{"ligand": "Cp", "count": 1, "binds": "by 5 of its 5 possible donor atoms", "distances_Å": {"Rh–C": [2.166, 2.195, 2.278, 2.308, 2.316]}, "sum_of_those_bonds'_orders": 1.2, "ligand's_intrinsic_charge_e": -0.45}, {"ligand": "CO", "count": 1, "distances_Å": {"Rh–C": 1.81}, "bond_order": 1.24, "relaxed_force_constant_N_per_m": 366, "ligand's_intrinsic_charge_e": -0.21}, {"ligand": "thf", "count": 1, "distances_Å": {"Rh–O": 2.154}, "bond_order": 0.24, "relaxed_force_constant_N_per_m": 108, "ligand's_intrinsic_charge_e": 0.15}], "angles_degrees": {"C–Rh–Cp": [137], "C–Rh–O": [93], "Cp–Rh–O": [130]}, "centre's_charge_e": {"intrinsic": 0.5, "Bader": 0.47}, "dipole_moment_D": 4.35, "highest_filled_level_eV": -4.7, "orbital_gap_eV": 3.92, "zero_point_energy_kJ_per_mol": 554.8, "entropy_at_298_K_J_per_mol_K": 494, "strongest_harmonic_infrared_bands_[cm⁻¹,km/mol]": [[772, 84], [952, 75], [1106, 45], [2034, 944], [3049, 35]], "atoms_Å": "Rh 0.000 0.000 0.000; C 1.368 1.295 1.334; C 1.075 0.023 1.880; C -0.341 -0.035 2.168; C -0.919 1.182 1.766; C 0.123 1.952 1.168; H 2.336 1.666 1.042; H 1.792 -0.744 2.130; H -0.848 -0.858 2.647; H -1.957 1.463 1.848; H -0.011 2.920 0.708; C 0.083 -1.699 -0.620; O 0.128 -2.777 -1.030; C -0.344 1.321 -4.190; C -1.836 1.128 -3.850; C -1.819 0.442 -2.489; O -0.554 0.793 -1.924; C 0.387 0.717 -2.999; H -0.060 0.827 -5.118; H -0.107 2.380 -4.291; H -2.345 2.089 -3.793; H -2.356 0.520 -4.589; H -2.586 0.779 -1.795; H -1.876 -0.647 -2.579; H 1.279 1.254 -2.683; H 0.647 -0.333 -3.167"}}, {"species": "RhCp(CO)", "name": "carbonyl(cyclopentadienyl)rhodium", "formula": "C6H5ORh", "spin": "singlet", "spins_tried": ["singlet", "triplet"], "electronic_energies_of_other_low_spins_over_this_one_kJ_per_mol": {"triplet": {"ωB97M-V": 8.7, "PBE0-D3(BJ)": 3.5, "r²SCAN-D4": 1.0, "ωB97M(2)": 16.2}}, "starts_relaxed": {"by the learned potential": 82, "by DFT, until clearly higher": 2}, "in_PBE0-D3(BJ)": {"bonds_to_the_centre": [{"ligand": "Cp", "count": 1, "binds": "by 5 of its 5 possible donor atoms", "distances_Å": {"Rh–C": [2.115, 2.259, 2.259, 2.307, 2.308]}, "sum_of_those_bonds'_orders": 1.35, "ligand's_intrinsic_charge_e": -0.33}, {"ligand": "CO", "count": 1, "distances_Å": {"Rh–C": 1.829}, "bond_order": 1.17, "relaxed_force_constant_N_per_m": 320, "ligand's_intrinsic_charge_e": -0.15}], "angles_degrees": {"C–Rh–Cp": [137]}, "centre's_charge_e": {"intrinsic": 0.49, "Bader": 0.39}, "dipole_moment_D": 2.36, "highest_filled_level_eV": -5.4, "orbital_gap_eV": 2.83, "zero_point_energy_kJ_per_mol": 239.7, "entropy_at_298_K_J_per_mol_K": 364, "strongest_harmonic_infrared_bands_[cm⁻¹,km/mol]": [[565, 19], [788, 72], [1030, 21], [1388, 12], [2065, 1076]], "atoms_Å": "Rh 0.000 0.000 0.000; C 1.709 1.435 -0.586; C 0.484 2.105 -0.661; C -0.117 2.011 0.646; C 0.835 1.415 1.550; C 1.925 1.011 0.772; H 2.392 1.267 -1.405; H 0.049 2.567 -1.531; H -1.059 2.452 0.933; H 0.705 1.276 2.610; H 2.794 0.477 1.127; C -1.739 -0.560 0.103; O -2.834 -0.896 0.172"}}, {"species": "THF", "name": "tetrahydrofuran", "formula": "C4H8O", "smiles": "C1CCOC1", "spin": "singlet"}], "notes_on_the_results": {"doubts": ["The DFT code warned of RhCp(CO) in r²SCAN-D4 (changed spin), so that method's value is less sure.", "In ωB97M-V the triplet of RhCp(CO) is only 9 kJ/mol higher, which is too little to be sure of its spin."]}, "run_times": ["search over shapes, conformers and spins, with the learned potential OrbMol-v2, 3 runs (13 to 26 atoms): 16 to 181 s each on 4 vCPUs (AMD EPYC, Intel Xeon).", "PBE0-D3(BJ) relaxations and vibrations, in the DFT code (26 atoms): 731 s on 16 vCPUs (AMD EPYC).", "single points in four functionals, with PBE0's charges and bond orders, in the DFT code (26 atoms): 435 s on 16 vCPUs (AMD EPYC).", "PBE0-D3(BJ) relaxations and vibrations, in the DFT code (13 atoms): 498 s on 8 vCPUs (AMD EPYC).", "single points in four functionals, with PBE0's charges and bond orders, in the DFT code, 2 runs (13 atoms): 153 to 234 s each on 8 vCPUs (AMD EPYC).", "PBE0-D3(BJ) relaxations and vibrations, in the DFT code (13 atoms): 22 s on 4 vCPUs (AMD EPYC).", "single points in four functionals, with PBE0's charges and bond orders, in the DFT code (13 atoms): 46 s on 4 vCPUs (AMD EPYC).", "PBE0 single points without and with spin–orbit coupling, in the DFT code (26 atoms): 45 s on 8 vCPUs (AMD EPYC).", "CCSD(T) in a triple-zeta basis, and MP2 in a quadruple-zeta one, in the DFT code (26 atoms): 67 s on one H100.", "PBE0 single points without and with spin–orbit coupling, in the DFT code, 2 runs (13 atoms): 5 to 126 s each on 4 vCPUs (AMD EPYC).", "CCSD(T) in a triple-zeta basis, and MP2 in a quadruple-zeta one, in the DFT code, 2 runs (13 atoms): 18 to 193 s each on 16 vCPUs (AMD EPYC).", "PBE0-D3(BJ) single points of the two unrelaxed fragments, in the DFT code (13 atoms): 42 s on 8 vCPUs (AMD EPYC)."]}